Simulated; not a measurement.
{"formula": "Gd2PdSi3", "space_group": "P6/mmm", "property": "optical response and colour of a metal", "method": {"name": "r²SCAN", "program": "dft", "known_error": "In our tests on 21 metals, its reflectance near 633 nm missed the measured one by 4 percentage points in the median, but by 19 to 28 in copper, TiN and AuAl₂, and in an earlier test by 38 in VN."}, "notes": ["The spectrum is that of independent particles, without local fields or spin–orbit coupling. The free electrons' damping isn't calculated, but taken as 0.1 eV. The transitions between bands are smeared by 0.1 eV, and their lifetimes, which would smooth peaks and dips, are left out.", "A reflectance is a flat surface's at normal incidence, and the colour is that of its mirror reflection in daylight. They and ε are means over polarisations. The film is free-standing and has that mean ε, and the sunlight is AM1.5G. The sphere is far smaller than the wavelength, and a value for a range is a mean over photon energy.", "These are the figures of the magnetic order that is given, and can change much with that order. The plasma energy and colour can be far off if the moments are false. r²SCAN misplaces the f levels of Gd, so the transitions from or to them are unreliable.", "The lowest plasmon is taken as the first energy at which ε₁ rises through zero with an ε₂ under 2, or under 5 if that zero is sharp. The strongest peak of energy loss can lie far higher. Over 8 eV ε₁ often grazes zero, so the plasmon can be many eV wide, and another zero could have counted. Its energy hasn't been tested against measurement.", "The remaining notes are on the crystal's structure and ground state.", "r²SCAN can choose the wrong magnetic order in a metal."], "caution": "The crystal's structure or ground state is in some doubt; see the notes after the results.", "values": {"unscreened_plasma_energy_of_free_electrons_eV": 3.1, "least_unscreened_plasma_energy_over_polarisations_eV": 3.04, "polarisation_of_plasmon_and_onset": "none, as they are those of the mean ε", "lowest_plasmon_eV": 15.39, "interband_onset_eV": null, "reflectance_percent": {"450 nm": 46, "550 nm": 49, "633 nm": 49, "650 nm": 48}, "permittivity_at_633_nm": {"ε1": 7.7, "ε2": 21}, "interband_ε2": {"0.5 eV": 24, "0.75 eV": 16, "1 eV": 16, "1.25 eV": 17, "1.5 eV": 18, "2 eV": 21, "3 eV": 14, "5 eV": 10}, "colour_CIELAB": {"L*": 75, "a*": -1, "b*": 2, "C*": 3}, "sunlight_absorbed_by_an_opaque_piece_percent": 51, "daylight_through_a_10_nm_film_percent": 24, "width_of_hyperbolic_range_eV": 0.0, "absorption_of_a_small_sphere_in_water_um2_per_um3": {"400 to 700 nm": 13, "700 to 1350 nm": 5.7}, "mean_interband_ε2_from_800_to_2500_nm": 17}, "structure": {"cell": {"a": 8.158, "c": 4.132}, "sites": [["Gd", "1a", 0, 0, 0], ["Gd", "3f", 0.5, 0, 0], ["Pd", "2d", "1/3", "2/3", 0.5], ["Si", "6m", 0.1659, 0.3318, 0.5]], "relaxed_in": "r²SCAN", "starting_structure": "a calculated one, made by putting other elements into a structure from the Materials Project or the Crystallography Open Database and relaxing it with the learned potential PET-OMat"}, "ground_state": {"method": "r²SCAN", "program": "dft", "energy_above_hull_meV_per_atom": 0, "magnetic_order": "ferrimagnetic", "kind_of_order_is_decided_in_this_method": false}, "notes_on_the_results": {"notes": ["The free electrons' plasma energy is 3.10 eV (3.0 across c and 3.2 along c). The mean ε₁ first rises through zero at 0.78 eV, but with an ε₂ of 18 that is too damped to count as a plasmon. The lowest zero that is sharp, or has little loss, is the plasmon at 15.39 eV.", "Up to 8 eV, the mean ε₂ of the transitions between bands has a local peak of 21 at 1.9 eV. It is already over 1 at 0.3 eV, the lowest energy that is looked at, so no onset is given. A clear window, in which it stays under 1 just above the plasmon, is looked for only where the plasmon lies under 5 eV.", "At 633 nm, by axis, ε is 7.3 + 26i across c and 8.6 + 10i along c. Depending on the polarisation, it reflects 54% across c and 37% along c, a contrast of 17 points.", "The absorption of a small sphere of it in water has no strong, clear peak between 0.5 and 5 eV, but rises to 50 μm² per μm³ by 5 eV. The sphere's plasmon needs ε₁ near −3.5 and a small ε₂.", "From 4.25 eV to 5.37 eV, ε₁ is negative for one polarisation and positive for another, and that is the widest of several such stretches. But to count as hyperbolic it has to be larger in size than ε₂ in both, and no such range is 0.05 eV wide. Within that stretch it comes nearest at 4.84 eV, where ε is −1.8 + 11i across c and 1.0 + 8.8i along c.", "The remaining notes are on the crystal's structure and ground state.", "Learned potentials relaxed some other structures of this formula and put them higher, and DFT didn't calculate them, so one may still be lower.", "The magnetic order is undecided, since the lowest states are too close to rank with confidence."]}, "run_times": {"this_property": ["r²SCAN single point with independent-particle optics (12 atoms, 432 k-points, 202 bands, k·p interpolation between the k-points, spin-polarised): 2.0 min on 16 vCPUs (Intel Xeon)."]}}